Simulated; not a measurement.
{"formula": "Ba4Zn5Al", "space_group": "I4mm", "property": "relaxed structure and formation energy", "method": {"name": "r²SCAN", "program": "dft", "known_error": "On alloys and other crystals with few anions or none in our tests, it missed measured formation enthalpies by 0.05 eV per atom and volumes by 1.5% on average. Its competing phases and elements may have used any of our builds. Put on one zero, their energies agreed within 0.13 meV per atom in nine of ten, but about one magnetic run in fifty ended in another state."}, "notes": ["The hull is built from a list of measured and predicted phases of these elements, in the same method. Most of those were relaxed by a learned potential and then loosely by DFT, which in a few left the potential's cell as it was.", "The states at the Fermi level are averaged over about 0.1 eV.", "A label such as Zn1 counts that element's sites, in the structure's order.", "The formation energy is relative to bcc Ba, hcp Zn and fcc Al.", "Our list of phases has no other structure of this formula, so none was compared."], "caution": "Some of these results are doubtful; see the notes after them.", "values": {"formation_energy_eV_per_atom": -0.132, "energy_above_hull_meV_per_atom": 98, "cohesive_energy_eV_per_atom": 2.04, "band_gap_eV": 0.0, "states_at_fermi_level_per_eV_per_atom": 0.45, "unenhanced_sommerfeld_coefficient_mJ_per_K2_per_mol_of_atoms": 1.05, "density_g_per_cm3": 4.64, "volume_Å3_per_atom": 32.36, "magnetic_order": "ferromagnetic", "kind_of_order_is_decided_in_this_method": false, "net_moment_μB_per_formula_unit": 0.98, "dimensions_of_bonding": 3, "is_polar": true, "nearest_neighbours_Å": {"Zn–Al": 2.6, "Zn–Zn": 2.61, "Ba–Zn": 3.26}, "neighbours": {"Ba": "7 Zn (1 at 3.26 and 6 at 3.73 to 3.83 Å), 1 Al at 3.30 Å and 7 Ba (1 at 4.22, 2 at 4.24 and 4 at 4.30 Å)", "Zn1": "4 Zn at 2.61 Å, 1 Al at 2.65 Å and 4 Ba at 3.26 Å", "Zn2": "1 Al at 2.60 Å, 3 Zn (1 at 2.61 and 2 at 2.70 Å) and 6 Ba (2 at 3.73, 2 at 3.79 and 2 at 3.83 Å) [1 more Zn at 3.82 Å]", "Al": "5 Zn (4 at 2.60 and 1 at 2.65 Å) and 4 Ba at 3.30 Å"}, "lowest_mixture_of_other_formulas": [{"formula": "Ba2Zn3", "space_group": "Immm", "share_of_atoms": 0.786, "formation_energy_eV_per_atom": -0.215, "structure_is_from": "Alexandria"}, {"formula": "Ba4Al5", "space_group": "P6_3/mmc", "share_of_atoms": 0.18, "formation_energy_eV_per_atom": -0.292, "structure_is_from": "the Materials Project"}, {"formula": "BaZn5", "space_group": "Cmcm", "share_of_atoms": 0.034, "formation_energy_eV_per_atom": -0.26, "structure_is_from": "the Materials Project"}], "energy_above_that_mixture_meV_per_atom": 98}, "structure": {"cell": {"a": 10.218, "c": 6.198}, "sites": [["Ba", "8d", 0.2937, 0, 0], ["Zn", "2a", 0, 0, 0.2065], ["Zn", "8c", 0.1322, 0.1322, 0.4943], ["Al", "2a", 0, 0, 0.7794]], "relaxed_in": "r²SCAN", "before_relaxation": {"source": "a calculated one from the Alexandria database", "space_group": "I4mm", "cell": {"a": 10.541, "c": 5.812}, "sites": [["Ba", "8d", 0.2835, 0, 0], ["Zn", "2a", 0, 0, 0.2588], ["Zn", "8c", 0.1577, 0.1577, 0.5033], ["Al", "2a", 0, 0, 0.7279]]}}, "notes_on_the_results": {"notes": ["DFT reaches this structure both by itself and after a learned potential has taken the relaxation's first steps. No distortion of lower symmetry was looked for, except any that an order of spins or orbitals brings, so the crystal may be unstable against one.", "The magnetic order is undecided, since a rougher run with opposed spins, which are slight within the atomic spheres, ended near or below parallel spins and wasn't followed up. DFT often gives a metal weak moments that the real one lacks, so this one's may not be real."]}, "run_times": {"relaxation_and_ground_state": ["The learned potential PET-MAD, first guess at the structure, which DFT may not use (10 atoms): 12 s on 4 vCPUs (Intel Xeon).", "r²SCAN single point, 7 runs (10 atoms): from 15 s (96 k-points, light settings) to 54 s (96 k-points, spin-polarised, light settings) on 4 vCPUs, summing to 3.6 min.", "r²SCAN single point, 5 runs (spin-polarised): from 8 s (20 atoms, 48 k-points, light settings) to 26 s (10 atoms, 320 k-points) on 16 vCPUs, summing to 83 s.", "r²SCAN relaxation, 3 runs (10 atoms, 160 k-points): from 12 s (5 steps) to 22 s (spin-polarised, 8 steps) on 16 vCPUs (AMD EPYC), summing to 51 s.", "r²SCAN relaxation (10 atoms, 45 k-points, spin-polarised, 7 steps): 47 s on 4 vCPUs (AMD EPYC).", "r²SCAN single point with band energies (10 atoms, 320 k-points, bands at 84 k-points, spin-polarised): 48 s on 16 vCPUs (AMD EPYC).", "Together these used 67 vCPU-minutes."]}}